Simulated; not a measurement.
{"formula": "AgGaSiSe4", "space_group": "I-4", "property": "point defect", "of": {"defect": "F on Se's site"}, "method": {"name": "r²SCAN+rVV10 supercell at one k-point, searched from several starting structures in PBEsol, corrected for its size, and set against HSE06's band edges", "program": "VASP 6.6.1, with our DFT code for the band edges and the permittivity, and pydefect 0.10.1 for the correction"}, "notes": ["Charges from +1 to −1 were calculated, in a supercell of 56 atoms whose images lie 11.5 Å apart. There, at one mean-value k-point, away from Γ, VASP relaxed eleven defect structures with PBEsol, and then, with r²SCAN+rVV10, the best at each charge that the defect held. A relaxation stops, often at its first step in the second functional, once it is predicted to gain under 4 meV more in the first or 8 meV in the second, and that gain is counted. One that runs out of steps may have up to 50 meV left. The size correction (after Kumagai and Oba) uses a static permittivity of 9.3 to 10.0 by axis.", "F₂ is taken as no richer than at 1000 K and 1 bar, and all else is at 0 K.", "The remaining notes are on the crystal's structure and ground state.", "r²SCAN+rVV10 puts Cu's and Ag's filled d levels too high, so such a compound's gap is typically 0.6 to 1.1 eV too narrow, and can close."], "caution": "Some of these results are doubtful; see the notes after them.", "values": {"host_band_gap_eV": 2.64, "stable_charges": [1, -1], "transition_levels": [{"charges": "+1/-1", "above_valence_band_eV": 1.42, "below_conduction_band_eV": 1.22}], "formation_energy_with_fermi_level_at_valence_band_top_eV": {"+1": 0.22, "-1": 3.07}, "formation_energy_with_fermi_level_in_mid_gap_eV": 1.54, "growth_for_these_energies": {"favours_the_defect": "most", "chemical_potentials_from_elements_at_0_K_eV": {"F": -4.25, "Se": -0.76}, "in_equilibrium_with": ["elemental Ag", "elemental Si", "solid SiF₄ from the Materials Project", "solid Ga₂Se₃ from the Materials Project"]}}, "structure": {"cell": {"a": 5.749, "c": 10.253}, "sites": [["Ag", "2a", 0, 0, 0], ["Ga", "2c", 0, 0.5, 0.25], ["Si", "2b", 0, 0, 0.5], ["Se", "8g", 0.2146, 0.2336, 0.6346]], "relaxed_in": "r²SCAN+rVV10", "starting_structure": "a guess, made by putting other elements into a structure that a learned potential had relaxed, and scaling its cell"}, "ground_state": {"method": "r²SCAN+rVV10", "program": "our DFT code", "energy_above_hull_meV_per_atom": 0, "magnetic_order": "none"}, "notes_on_the_results": {"notes": ["Aligned by the mean electrostatic potential, HSE06's valence-band top lies 0.38 eV below r²SCAN+rVV10's, and its conduction-band bottom 0.24 eV above r²SCAN+rVV10's, whose gap is 2.02 eV with the supercell's settings. Unless it is said below, a deep level stays put while those edges move, so its depth changes by that edge's shift.", "The level (+1/−1) takes more than one electron at once (negative U), and there the charge 0 lies 0.38 eV higher with its electron self-trapped (and its self-interaction taken out).", "At a charge of +1, it has 1 Si at 1.61 Å, where Se had 1 Si at 2.29 Å, 1 Ga at 2.43 Å and 1 Ag at 2.63 Å (of which 1 Ag is now 3.30 Å away and 1 Ga is now 3.78 Å away), and lies 0.8 Å off the site, and one Ga atom has moved 1.0 Å away from the defect's site. At a charge of −1, it has 1 Si at 1.61 Å, where Se had 1 Si at 2.29 Å, 1 Ga at 2.43 Å and 1 Ag at 2.63 Å (of which 1 Ag is now 2.91 Å away and 1 Ga is now 2.90 Å away), and lies 1.0 Å off the site, and one Ga atom has moved 0.8 Å off its site.", "The following capture's numbers are only for information, and aren't settled, since one of its two states is never stable. At a charge of 0 the defect can capture a hole from the valence-band top, which frees 1.81 eV. The atoms then move, by 4.2 amu^½ Å in mass-weighted distance, and give 0.42 eV to phonons, so the emission peaks at 1.39 eV. Of that relaxation, 0.08 eV is the correction for the cell's size, mostly for the ions' polarisation beyond it. The motion and its forces are only those within the cell. By the forces that set off that motion, the phonons' mean energy is 24 meV, and so the Huang–Rhys factor is 17. That makes the band 0.24 eV wide at half its height in the cold, and 0.36 eV at 300 K. The two states' parabolas cross 1.1 eV up, which is the classical barrier to capture without light. Any error in HSE06's gap passes into these energies. This capture is at the level (+1/0), 1.81 eV above the valence-band top and 0.84 eV below the conduction-band bottom. That isn't among the levels above, since the state at a charge of 0 misses being stable by 0.38 eV where it comes nearest. In that state the electron traps itself. 28% of its orbital is on one Ga, with 32% in all on three Se and 11% on one Ag nearby. The Ga's 3 bonds to Se, of 2.37 Å, lengthen by between 0.10 and 0.15 Å. The Ga moves 0.35 Å relative to those neighbours.", "With the Fermi level at the valence-band top, the formation energy is 2.03 eV at a charge of 0. By these runs that charge is never stable.", "Only the nearest neighbours are listed, so longer bonds may be left out. HSE06 often makes so wide a gap too narrow, by a few tenths of an eV or, in the widest, by over 2 eV, so levels may lie further from one edge or both than is given, and one just inside the true gap may be missed. The edges' error also passes into the formation energies of charged states, and of those with a shallow or localised carrier."], "on_the_method": {"known_error": "Twenty donors' levels were 0.15 eV from measured ones on average, but the seven deeper than 0.1 eV were 0.4 off and the worst 1.4; formation energies were 0.5 eV off for Schottky and Frenkel pairs, nearly all in halides, and a like calculation of neutral oxygen vacancies was 0.8 eV off."}}, "run_times": {"this_property": ["Our DFT code, r²SCAN single point, 2 runs (7 atoms): 9 s (4×4×4 k-mesh) and 13 s (245 k-points) on 4 vCPUs (AMD EPYC).", "Our DFT code, r²SCAN single point with band energies, 2 runs (7 atoms, 4×4×4 k-mesh): 8 s (bands at 13 k-points) and 14 s (bands at 63 k-points) on 4 vCPUs (AMD EPYC).", "Our DFT code, HSE06 single point with band energies (7 atoms, 4×4×4 k-mesh, bands at 3 k-points): 2.2 min on 16 vCPUs (Intel Xeon).", "Our DFT code, r²SCAN single point with band energies (7 atoms, 5×5×5 k-mesh, bands at 4 k-points): 14 s on 4 vCPUs (Intel Xeon).", "Our DFT code, r²SCAN DFPT Γ-point phonons, permittivity and Born charges with their ground state (7 atoms, 5×5×5 k-mesh, further k-points of its own for the field's response): 51 s on 16 vCPUs (Intel Xeon).", "pydefect, finite-size charge corrections, 15 runs: 2 to 3 s each on 4 vCPUs, summing to 31 s.", "Its runs, timed or not, include those on the perfect crystal, and any on an element, but not those behind its hull of competing phases."]}}